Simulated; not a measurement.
{"step": "cyclo[CCCCHCH]* → CCHCHCC*", "face": "IrAl(110)", "about": "Part of a network of reactions for the thermal atomic layer deposition of IrAl on itself. The slab was cut from the crystal at rev-vdW-DF2's lattice (a = 3.006 Å), and is 6.5 Å thick, with its lowest 50% of atoms held and Al and Ir outermost. In rev-vdW-DF2 it had the lowest surface energy, by only 1 to 3%, of 8 endings of 5 low-index faces that aren't polar, each in its smallest cell, at chemical potentials midway between those of the film's equilibria with its two neighbouring solids. In rev-vdW-DF2's tests of this slab with Cl, CO and an adatom, a finer k-mesh than the energies' moved an energy of adsorption by up to 0.04 eV (2.2%), a wider cell (where the site was the same) by 0.02 eV (1.0%), and more held layers by 0.08 eV (4.1%), where the percentages are of those energies' mean size.", "method": "Plane-wave PAW DFT in our DFT code. rev-vdW-DF2 made the structures and vibrations, from starts that learned potentials proposed, and r²SCAN+rVV10, optB88-vdW and RPBE are single points on those structures. optB88-vdW is close kin to rev-vdW-DF2, so their agreement shows little, and RPBE has no dispersion, so it binds large fragments too weakly. A star marks what is adsorbed. Each fragment is alone in its cell on a clean face, where a film that grows is crowded and rough. Energies are electronic, with no zero-point energy unless they say so. The slab is Al32Ir32, with its lowest 32 atoms held, in a cell of 1.02 nm² by 25 Å, with a dipole correction. Its k-mesh is 2×2 shifted for structures and 3×3 for energies, which are extrapolated from a Gaussian smearing of 0.2 eV. Each energy had a search for lower electronic states. rev-vdW-DF2's also tested for a magnet, and the other methods have spin only where it found one. Wavenumbers are with the slab held still, so by the reduced mass the stretch of a bond to one of its atoms is too low, by up to about half where that atom is much the lighter. Reactants and products are each at their lowest found, and apart, from runs that aren't among those timed here. Atoms count as bonded within 1.22 times the sum of their covalent radii plus 0.1 Å, and hollows of different stacking aren't told apart.", "search": "The learned potential PET-MAD began 18 scans and 40 guesses with the bonds half made, and refined the lowest, which it also tried at 24 other places. Another learned potential climbed from 32 copies of the lowest tops. DFT tried 3 of the lowest paths, and a lower one may exist. Moves between sites and conformers are taken to be faster than the step. One calculator jumped between all these structures, which is the likely cause of any warning on its trajectory's energy.", "known_errors": ["Against 15 barriers of small molecules on Ru, Rh, Ir and NiAl, derived from measurements (three are those of functionals that match molecular beams, one of them RPBE), the mean absolute error was 0.41 eV (46% of the mean size) in rev-vdW-DF2, 0.50 (55%) in r²SCAN+rVV10, 0.35 (39%) in optB88-vdW and 0.16 (18%) in RPBE. On average rev-vdW-DF2 put the 7 from the gas 0.56 eV (77%) too low, the 5 splittings on the surface 0.29 eV (31%) too low and the 3 recombinations 0.28 eV (22%) too high. In rev-vdW-DF2, 29 differences between them of over 0.2 eV (0.87 on average) were 58% off, and 86% had the right sign. So rev-vdW-DF2 missed our pass mark (0.2 eV and 25%, with differences under 50% off and 85% right in sign). RPBE met it. Trends between faces are barely tested. No measured case had a halogen, a precursor or a large ligand, or was on Mo or a silicide.", "A random 162 steps were searched again on PET-MAD alone, about three times as hard and from another seed. In rev-vdW-DF2 its top was over 0.1 eV lower (about 14% of a typical barrier) in 24, and that much higher in 11. Only 10 of the lower ones were converged saddles that lead to the products, and those were at most 0.5 eV lower.", "As a test of the program alone, VASP made r²SCAN+rVV10 single points on the same structures for 1099 steps of smaller fragments without spin. Its barriers differed from our DFT code's by a mean 0.004 eV (0.6% of their mean size), and by at most 0.03."], "outcome": "The top is a saddle that was converged on DFT's forces, with a negative curvature along its mode. DFT relaxations from its two sides gave the structures before and after it. Those could stop at 0.05 eV/Å, so either may be a shelf and no true minimum.", "top_above_the_reactants_eV": {"rev-vdW-DF2": 0.83, "r²SCAN+rVV10": 0.84, "optB88-vdW": 0.8, "RPBE": 0.81, "range": "0.04 eV, 5% of their mean size (0.04 eV without RPBE)"}, "reaction_energy_eV": {"rev-vdW-DF2": -0.85, "r²SCAN+rVV10": -0.89, "optB88-vdW": -0.96, "RPBE": -0.99, "range": "0.14 eV, 15% of their mean size (0.11 eV without RPBE)", "signs": "agree"}, "rates": {"about": "By transition-state theory, at kT/h over the highest in free energy of the top and the two sides, with no tunnelling, diffusion or count of equivalent paths. Where two fragments meet, a constant is per site, and is to be multiplied by both coverages. The adsorbate's atoms vibrate harmonically on a rigid slab, with imaginary modes and those under 50 cm⁻¹ raised to that, which understates the entropy of what is loosely bound.", "°C": [200, 300, 400], "forward": {"rev-vdW-DF2_zero_point_change_to_the_top_eV": -0.06, "rev-vdW-DF2_prefactor_over_the_top_at_300_°C_per_s": "1.5e+13", "log10_rate_constant_per_s": {"rev-vdW-DF2": [5.0, 6.5, 7.5], "r²SCAN+rVV10": [4.9, 6.4, 7.5], "optB88-vdW": [5.3, 6.7, 7.8], "RPBE": [5.2, 6.6, 7.7], "range": [0.4, 0.3, 0.3], "range_without_RPBE": [0.4, 0.3, 0.3]}}, "backward": {"rev-vdW-DF2_zero_point_change_to_the_top_eV": -0.05, "rev-vdW-DF2_prefactor_over_the_top_at_300_°C_per_s": "5.2e+12", "log10_rate_constant_per_s": {"rev-vdW-DF2": [-4.6, -1.5, 0.6], "r²SCAN+rVV10": [-5.1, -2.0, 0.2], "optB88-vdW": [-5.4, -2.2, 0.0], "RPBE": [-5.9, -2.7, -0.3], "range": [1.3, 1.2, 0.9], "range_without_RPBE": [0.8, 0.7, 0.6]}}}, "in_rev-vdW-DF2": {"apart": {"cyclo[CCCCHCH]*": "C to 1 Al and 1 Ir (×3); C to 1 Ir; C to 1 Al", "CCHCHCC*": "C to 1 Al and 2 Ir (×2); C to 1 Ir"}, "along_the_path": {"before": {"eV_against_the_top_on_the_structures_mesh": -0.85, "parting_C1–C7_Å": 1.47, "bonded": "C to 1 Al and 1 Ir (×3); C to 1 Al; C to 1 Ir"}, "top": {"eV_against_the_top_on_the_structures_mesh": 0.0, "parting_C1–C7_Å": 2.09, "bonded": "C to 1 Al and 1 Ir; C to 1 Ir (×2); C to 1 Al; C to 1 Al and 2 Ir"}, "after": {"eV_against_the_top_on_the_structures_mesh": -1.18, "parting_C1–C7_Å": 3.51, "bonded": "C to 1 Al and 2 Ir (×2); C to 1 Al"}}, "at_the_top": {"bonds_to_the_slab_Å": {"C1–Al(s)": [1.99], "C1–Ir(s)": [2.05], "C2–Ir(s)": [2.1], "C3–Al(s)": [2.51], "C5–Ir(s)": [2.37], "C7–Al(s)": [2.04], "C7–Ir(s)": [2.04, 2.49]}, "own_bonds_Å": {"C1–C2": 1.4, "C2–C3": 1.42, "C3–H4": 1.09, "C3–C5": 1.47, "C5–H6": 1.09, "C5–C7": 1.43}, "bader_charge_e": -1.54, "bader_charges_e": {"C1": -0.6, "C2": -0.2, "C3": -0.21, "H4": 0.06, "C5": -0.08, "H6": 0.08, "C7": -0.59}, "work_function_eV": {"clean": 5.22, "with_it": 4.89}, "d_band_centre_of_the_bonded_atoms_when_clean_eV": -1.69, "largest_move_of_a_slab_atom_Å": 0.49, "wavenumbers_cm-1": "363i 153 219 275 307 391 467 520 571 661 675 758 793 963 1038 1118 1236 1259 1347 3058 3077", "structure_Å": "C1 0.00 0.00 1.20; C2 -0.67 -1.17 1.56; C3 -1.97 -1.03 2.10; H4 -2.51 -1.81 2.64; C5 -2.52 0.33 1.95; H6 -3.33 0.68 2.59; C7 -1.69 1.23 1.21; Al(s) -1.01 0.34 -0.48; Ir(s) 1.57 0.25 -0.10; Ir(s) 0.01 -2.26 -0.10; Al(s) -2.73 -2.17 -0.01; Ir(s) -3.60 0.40 -0.16; Ir(s) -1.93 2.77 -0.11"}}, "run_times": ["a search for a fragment's poses with the learned potential PET-MAD (71 atoms): 524 s on 16 vCPUs (Intel Xeon).", "a search for a step's saddles with the learned potential PET-MAD (71 atoms): 568 s on 16 vCPUs (Intel Xeon).", "rev-vdW-DF2 search for a saddle and its ends in our DFT code, with the learned potential PET-MAD choosing the steps (71 atoms): 591 s on 16 vCPUs (AMD EPYC).", "rev-vdW-DF2 relaxation of a slab in our DFT code (64 atoms): 18 s on 16 vCPUs (AMD EPYC).", "rev-vdW-DF2 single point on a slab in our DFT code, with a search for lower electronic states, 3 runs (64 to 71 atoms): 13 to 215 s each on 16 vCPUs (AMD EPYC).", "r²SCAN+rVV10 single point on a slab in our DFT code, with a search for lower electronic states, 2 runs (64 to 71 atoms): 79 to 96 s each on 16 vCPUs (AMD EPYC).", "optB88-vdW single point on a slab in our DFT code, with a search for lower electronic states, 2 runs (64 to 71 atoms): 30 to 89 s each on 16 vCPUs (AMD EPYC, Intel Xeon).", "RPBE single point on a slab in our DFT code, with a search for lower electronic states, 2 runs (64 to 71 atoms): 19 to 29 s each on 16 vCPUs (AMD EPYC).", "searches for saddles and their ends with a learned potential, and not DFT (71 atoms): 30 s on one shared H100.", "rev-vdW-DF2 force constants of an adsorbate by finite differences in our DFT code, 2 runs (71 atoms): 239 to 270 s each on 16 vCPUs (AMD EPYC)."]}